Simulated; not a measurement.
{"formula": "Mg5In4", "space_group": "I4/mmm", "property": "Bader charges", "method": {"name": "r²SCAN, with Bader's analysis of the density", "program": "our DFT code", "known_error": "In our tests on over 100 crystals, our DFT code's and VASP's mean charges of an element differed by 0.01 e in the median, and by about 0.3 e at most, in perchlorates, where our DFT code's match a calculation with all the electrons."}, "notes": ["A Bader charge is not an oxidation state: in a salt it's usually smaller, and in an alloy it also counts how the atoms share the space.", "Our own script averages the atoms' charges, and gives any maximum of the density on a bond between two like atoms of a non-metal or metalloid to those atoms.", "Electrons between the atoms, as in an electride, count as an atom's unless the density has a maximum there."], "structure": {"cell": {"a": 9.544, "c": 4.527}, "sites": [["Mg", "2a", 0, 0, 0], ["Mg", "8h", 0.333, 0.333, 0], ["In", "8i", 0.3238, 0, 0]], "relaxed_in": "r²SCAN", "starting_structure": "a calculated one from the Alexandria database"}, "values": {"mean_charges_e": {"Mg": 1.21, "In": -1.51}, "mean_basin_volumes_Å3": {"Mg": 10.3, "In": 38.7}}, "ground_state": {"method": "r²SCAN", "program": "our DFT code", "energy_above_hull_meV_per_atom": 38, "magnetic_order": "none"}, "run_times": {"this_property": ["Our DFT code, r²SCAN single point with Bader charges (9 atoms, 648 k-points): 23 s on 4 vCPUs (AMD EPYC)."]}}